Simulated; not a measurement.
{"formula": "Rh2PtSn4", "space_group": "C2/m", "property": "orbital make-up of the electronic states", "method": {"name": "r²SCAN, with Löwdin's projections of the states", "program": "our DFT code", "known_error": "In our tests on 61 crystals, our DFT code and VASP agreed within 0.05 eV on a centre and 1 point on a share nine times in ten, but another choice of orbitals often changes a share by 10 to 60% of itself, and typically moves a centre by 0.1 eV, or by 0.3 for an early metal's d and 0.7 for a metal's p."}, "notes": ["Our DFT code projects the states on free atoms' orbitals, made orthogonal by Löwdin's method, and our own script averages over energy, so counts and shares are approximate.", "A shell's centre is the mean energy of the middle 80% of its filled states, over all its element's atoms, and its marks are the means around their 10% and 90% points. Its count includes its share of the bonds, so a formally empty shell has one too.", "Energies are from the Fermi level, and states are counted down to −12 eV, or −17 for Sn 5s and Sn 5p. A shell may have gaps between its marks, so its centre is a mean and needn't be a level. Weight in a distant band can pull a mark far out, and the centre too.", "Densities of states are of both spins, and are converged to about 5%, except beside narrow peaks and in dips. Those at the Fermi level are averaged over about 0.1 eV, so beside a steep edge they take in its tail.", "The rest of the states lies in shells that aren't named, such as most elements' outer s, or in no orbital, as between the atoms. Most metals' empty p shells aren't projected on, so their neighbours' counts and shares take in part of that weight.", "These states are calculated without spin–orbit coupling, which would split Pt 5d and Sn 5p."], "caution": "The crystal's structure or ground state is in some doubt; see the notes after the results.", "values": {"filled_shells": {"Rh 4d": {"electrons_per_atom": 8.5, "centre_eV": -2.42, "lower_mark_eV": -4.5, "upper_mark_eV": -1.0}, "Pt 5d": {"electrons_per_atom": 9.1, "centre_eV": -3.48, "lower_mark_eV": -5.3, "upper_mark_eV": -1.8}, "Sn 5s": {"electrons_per_atom": 1.4, "centre_eV": -7.39, "lower_mark_eV": -9.7, "upper_mark_eV": -2.5}, "Sn 5p": {"electrons_per_atom": 2.4, "centre_eV": -3.28, "lower_mark_eV": -7.2, "upper_mark_eV": -0.7}}, "states_at_the_fermi_level_per_eV_per_atom": 0.33, "mean_states_per_eV_per_atom_in_ranges_from_the_fermi_level": {"−1.5 to 0 eV": 0.66, "−0.3 to 0 eV": 0.38, "0 to 0.3 eV": 0.31, "0 to 1.5 eV": 0.32}, "shares_at_the_fermi_level_percent": {"Sn 5p": 49, "Rh 4d": 28, "Sn 5s": 8, "Pt 5d": 8, "the rest": 6}, "states_at_the_fermi_level_per_eV_per_atom_of_its_element": {"Rh 4d": 0.33, "Pt 5d": 0.19, "Sn 5s": 0.049, "Sn 5p": 0.28}}, "structure": {"cell": {"a": 13.329, "b": 3.675, "c": 6.523, "beta": 116.61}, "sites": [["Rh", "4i", 0.2489, 0, 0.2982], ["Pt", "2a", 0, 0, 0], ["Sn", "4i", 0.1017, 0, 0.4701], ["Sn", "4i", 0.3558, 0, 0.031]], "relaxed_in": "r²SCAN", "starting_structure": "a calculated one from the Alexandria database"}, "ground_state": {"method": "r²SCAN", "program": "our DFT code", "energy_above_hull_meV_per_atom": 62, "magnetic_order": "none"}, "notes_on_the_results": {"notes": ["Within 1.5 eV of the Fermi level the density of states, per eV and atom and averaged over about 0.1 eV, is highest (1.06) at −1.35 eV. Within 1.5 eV of the Fermi level it is lowest (0.24) at +0.55 eV.", "The remaining notes are on the crystal's structure and ground state.", "Another structure of this formula, one from Alexandria in space group R-3m, lies 29 meV per atom below the crystal."]}, "run_times": {"this_property": ["Our DFT code, r²SCAN single point with density of states (7 atoms, 600 k-points, 3,971-point k-mesh for the density of states): 29 s on 16 vCPUs (AMD EPYC)."]}}